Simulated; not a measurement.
{"formula": "CuMoO4", "space_group": "P-1", "property": "refractive index and optical absorption", "method": {"name": "r²SCAN by independent particles, moved to HSE06's gap, without excitons, local fields, phonons or spin–orbit coupling", "program": "dft", "known_error": "We have no test on magnets, and in our tests on 54 other crystals with direct gaps over 1.2 eV, it missed the refractive index measured below the gap by 3% on average."}, "notes": ["The onsets share the error of HSE06's gap. In our tests on nine magnetic oxides of copper, HSE06's gap was always wider than the measured one, by 1.4 eV on average.", "The remaining notes are on the crystal's structure and ground state.", "A crystal with this formula and space group has been made, but this one began from another, predicted structure, and needn't have the same arrangement of atoms.", "r²SCAN can choose the wrong magnetic order, or give one to a crystal that really has none."], "caution": "Some of these results are doubtful; see the notes after them.", "values": {"refractive_index_at_long_wavelengths": 2.15, "electronic_permittivity": 4.6, "refractive_index_at_589_nm": 2.21, "refractive_index_at_589_nm_by_polarisation": {"nearly perpendicular to the ac plane": 2.07, "at 31° from a": 2.25, "at 15° from c": 2.31}, "birefringence_at_long_wavelengths": 0.19, "birefringence_at_589_nm": 0.236, "abbe_number": 23, "onset_of_direct_absorption_at_1_per_μm_eV": 3.76, "onset_above_band_gap_eV": 0.09, "onset_of_direct_absorption_at_10_per_μm_eV": 4.07, "direct_absorption_at_589_nm_per_μm": 0, "efficiency_of_an_ideal_solar_cell_0.5_μm_thick_by_direct_absorption_percent": 0.4}, "structure": {"cell": {"a": 6.315, "b": 7.158, "c": 7.373, "alpha": 74.16, "beta": 73.01, "gamma": 85.3}, "sites": [["Cu", "2i", 0.1857, 0.1869, 0.1611], ["Cu", "2i", 0.1921, 0.8021, 0.499], ["Mo", "2i", 0.218, 0.2348, 0.64], ["Mo", "2i", 0.2205, 0.7685, 0.9947], ["O", "2i", 0.1306, 0.1879, 0.4328], ["O", "2i", 0.1389, 0.8569, 0.7551], ["O", "2i", 0.1442, 0.8071, 0.2485], ["O", "2i", 0.1421, 0.1595, 0.9208], ["O", "2i", 0.2109, 0.5227, 0.0414], ["O", "2i", 0.2186, 0.4816, 0.5907], ["O", "2i", 0.4992, 0.1724, 0.0904], ["O", "2i", 0.5031, 0.8301, 0.4206]], "relaxed_in": "r²SCAN", "starting_structure": "a calculated one from the Open Quantum Materials Database"}, "ground_state": {"method": "r²SCAN", "program": "dft", "energy_above_hull_meV_per_atom": 16, "magnetic_order": "antiferromagnetic"}, "notes_on_the_results": {"notes": ["Every transition is moved up by 2.36 eV, which makes the least direct gap 3.73 eV, as in HSE06. The band gap in HSE06 is 3.67 eV, and without phonons nothing is absorbed between the two.", "The transition across r²SCAN's least direct gap is forbidden or nearly so: its Kane energy 2|p|²/m is under 0.01 eV. The first transition at that point whose mean Kane energy is 1 eV or more lies 2.46 eV higher.", "Some polarisation reaches 1 per μm at 3.74 eV, and at 3.82 eV all of them do, a spread of 0.08 eV. The first polarisation lies at 19° from c and the last at 40° from b, 87° apart.", "Up to 11 eV, the mean ε₂, smoothed by 0.1 eV, has peaks of 2.5 at 4.2 eV, 6.4 at 6.7 eV and 5.5 at 8.5 eV.", "The shift exceeds the gap that it corrects, so the strength of the absorption near the edge is uncertain. Where that absorption is strong, the index is uncertain too, even at long wavelengths. In a magnet one shift for all transitions is crude, and those within an ion's own shell, which colour many such crystals, are missing.", "The remaining notes are on the crystal's structure and ground state.", "The crystal lies 16 meV per atom above another structure of this formula, a measured one (COD 1535336) in space group P-1 too but with its atoms arranged differently.", "Without a U, the gap in r²SCAN of a compound with moments on an open d shell can be several times too narrow."]}, "run_times": {"this_property": ["HSE06 single point with band energies (48 atoms, 16 k-points, bands at 7 k-points, spin-polarised): 90 s on 32 vCPUs (AMD EPYC).", "r²SCAN single point with independent-particle optics (48 atoms, 72 k-points, 403 bands, k·p interpolation between the k-points, spin-polarised): 5.8 min on 16 vCPUs (AMD EPYC).", "r²SCAN single point with independent-particle optics (48 atoms, 72 k-points, 1 k-point for the optics, 100 empty bands, spin-polarised): 2.1 min on 16 vCPUs (AMD EPYC).", "Together these used 2.9 vCPU-hours."]}}